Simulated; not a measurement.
{"material": "amorphous Ga₀.₉Al₀.₁O₀.₉₁N₀.₃₉ on Si", "family": "amorphous insulators on silicon, germanium and other cubic channels", "design": {"channel": "Si", "host": "Ga", "guest": "Al", "share": 0.1, "nitrogen": 0.3}, "what": "one periodic stack of amorphous Ga₀.₉Al₀.₁O₀.₉₁N₀.₃₉ and Si(001), with two interfaces", "formula": "Al6Ga57N29O67Si88", "method": "A stack is periodic, with two abrupt interfaces on Si(001), and has no native oxide, interlayer, hydrogen or fixed charge. The insulator has just enough extra anions to take the electrons of the faces' cut bonds. The insulator was melted and quenched between the faces by the learned potential PET-MAD, with every mass set to 25 u, under restraints that keep the channel whole, its back bonds free of anions, the anions apart and the film unpolarised. Then r²SCAN relaxed it for up to about eight steps at one k-point, with the channel's inner planes held, and lined up the two sides by the potentials at their atoms. The insulator's edges are medians over 6 cells of the glass alone, which PET-MAD quenched and r²SCAN relaxed. They are from PBE0 with 1/ε∞ of exact exchange, in one snapshot of PET-MAD's zero-point and 300 K vibrations. The channel's edges are HSE06's at r²SCAN's lattice, with the valence edge raised as spin–orbit coupling raises r²SCAN's. The code is our DFT code, but for the channel's lattice and spin–orbit shift and the glass's ε∞, which are VASP's.", "check_against_measurements": {"summary": "This method failed its check, against internal photoemission from one group on 12 channels and photoemission from seven groups on silicon. Between channels, a change in the insulator's conduction edge over the channel's valence edge was 0.68 eV off (root mean square), where 0.5 was allowed and predicting no change gives 0.70. A change of insulator was 0.69 eV off for electrons, against 0.64, and 0.87 for holes, against 0.92. Without silica, both were about twice as far off as predicting no change. Against internal photoemission, the conduction edges of insulators other than silica lay 0.5 eV too low on silicon, on average, and 0.5 eV too high on germanium. Barriers for holes were 0.7 eV too high on average, and Al₂O₃'s and HfO₂'s on silicon 0.9 to 2.3 eV too high. Nine of the alloy channels weren't compared, SiGe among them. The channel's gap, which the barrier for electrons subtracts, is unchecked, as are the density, the permittivity and the bonds.", "properties": {}}, "caveats": ["The potential feels no long-range field, and it sets where the ions near the interface end up, and so the interface's dipole. Melting eight pairs again in r²SCAN moved their mean barriers by up to 0.7 eV, and the standard errors leave that out.", "A stack has a gap if r²SCAN gives it over 0.3 eV at its one k-point. The others are averaged in, and the mean is unsound if they are the majority.", "By our own rule, a cell is partly crystallised if its cations' strongest Bragg peak is over half a perfect crystal's. Glassy ones have 0.15 to 0.4 of it, and some lie between.", "The hybrid's gaps of these glasses can miss those of real films by about 2 eV either way. Silica's is 9.9 eV against a measured 8.9 (Afanas'ev and Stesmans, 2000)."], "this_stack": {"electron_barrier_ev": null, "hole_barrier_ev": null, "r2scan_gap_at_one_k_point_ev": 0.016}, "mean_of_all_stacks": {"electron_barrier_ev": null, "hole_barrier_ev": null, "percent_with_a_gap": 0.0}, "partly_crystallised": false, "strongest_bragg_peak_of_the_cations": 0.213, "mean_atom_of_the_channel_faces": {"bonds_to_insulator_anions": 2.062, "bonds_to_insulator_cations": 0.0, "bonds_along_the_face": 0.0, "share_with_under_four_bonds": 0.0}, "largest_force_left_ev_angstrom": 0.055, "quench_ps": 14.1, "structure_from_learned_potential": {"lattice_angstrom": [[10.88, 0.0, 0.0], [0.0, 10.88, 0.0], [0.0, 0.0, 33.167]], "sites_fractional": [["Si", 0.9953, 0.9729, 0.4106], ["Si", 0.2755, 0.2912, 0.4168], ["Si", 0.0063, 0.4812, 0.4181], ["Si", 0.2943, 0.7855, 0.4125], ["Si", 0.4933, 0.0108, 0.4104], ["Si", 0.7249, 0.2255, 0.4111], ["Si", 0.5094, 0.4761, 0.4126], ["Si", 0.7664, 0.7891, 0.4073], ["Si", 0.1315, 0.3806, 0.3705], ["Si", 0.3608, 0.1313, 0.3717], ["Si", 0.1367, 0.8697, 0.3691], ["Si", 0.3867, 0.6232, 0.3744], ["Si", 0.6375, 0.3751, 0.367], ["Si", 0.885, 0.1264, 0.3741], ["Si", 0.6224, 0.8895, 0.3676], ["Si", 0.8779, 0.621, 0.3754], ["Si", 0.0045, 0.2519, 0.3304], ["Si", 0.2487, 0.0028, 0.3281], ["Si", 0.0017, 0.7451, 0.3304], ["Si", 0.2552, 0.5072, 0.3299], ["Si", 0.4973, 0.2505, 0.3295], ["Si", 0.7565, 0.008, 0.3286], ["Si", 0.5027, 0.7497, 0.3296], ["Si", 0.7579, 0.5058, 0.3287], ["Si", 0.125, 0.125, 0.287], ["Si", 0.375, 0.375, 0.287], ["Si", 0.125, 0.625, 0.287], ["Si", 0.375, 0.875, 0.287], ["Si", 0.625, 0.125, 0.287], ["Si", 0.875, 0.375, 0.287], ["Si", 0.625, 0.625, 0.287], ["Si", 0.875, 0.875, 0.287], ["Si", 0.0, 0.0, 0.246], ["Si", 0.25, 0.25, 0.246], ["Si", 0.0, 0.5, 0.246], ["Si", 0.25, 0.75, 0.246], ["Si", 0.5, 0.0, 0.246], ["Si", 0.75, 0.25, 0.246], ["Si", 0.5, 0.5, 0.246], ["Si", 0.75, 0.75, 0.246], ["Si", 0.125, 0.375, 0.205], ["Si", 0.375, 0.125, 0.205], ["Si", 0.125, 0.875, 0.205], ["Si", 0.375, 0.625, 0.205], ["Si", 0.625, 0.375, 0.205], ["Si", 0.875, 0.125, 0.205], ["Si", 0.625, 0.875, 0.205], ["Si", 0.875, 0.625, 0.205], ["Si", 0.0, 0.25, 0.164], ["Si", 0.25, 0.0, 0.164], ["Si", 0.0, 0.75, 0.164], ["Si", 0.25, 0.5, 0.164], ["Si", 0.5, 0.25, 0.164], ["Si", 0.75, 0.0, 0.164], ["Si", 0.5, 0.75, 0.164], ["Si", 0.75, 0.5, 0.164], ["Si", 0.125, 0.125, 0.123], ["Si", 0.375, 0.375, 0.123], ["Si", 0.125, 0.625, 0.123], ["Si", 0.375, 0.875, 0.123], ["Si", 0.625, 0.125, 0.123], ["Si", 0.875, 0.375, 0.123], ["Si", 0.625, 0.625, 0.123], ["Si", 0.875, 0.875, 0.123], ["Si", 0.9918, 0.0065, 0.0801], ["Si", 0.2478, 0.2493, 0.0802], ["Si", 0.0081, 0.4901, 0.0831], ["Si", 0.2476, 0.7519, 0.0805], ["Si", 0.5015, 0.997, 0.0811], ["Si", 0.7416, 0.2572, 0.0827], ["Si", 0.5004, 0.4986, 0.0809], ["Si", 0.747, 0.7524, 0.0813], ["Si", 0.119, 0.3641, 0.0364], ["Si", 0.3735, 0.1222, 0.0405], ["Si", 0.1123, 0.8768, 0.0392], ["Si", 0.3786, 0.6228, 0.0402], ["Si", 0.6175, 0.3717, 0.038], ["Si", 0.8586, 0.1356, 0.041], ["Si", 0.6221, 0.8721, 0.0373], ["Si", 0.8756, 0.6149, 0.0476], ["Si", 0.9511, 0.2748, 0.9933], ["Si", 0.259, 0.9831, 0.9995], ["Si", 0.0151, 0.7099, 0.0044], ["Si", 0.2369, 0.5118, 0.9997], ["Si", 0.5136, 0.2188, 0.9954], ["Si", 0.7267, 0.0231, 0.9976], ["Si", 0.4673, 0.7722, 0.9944], ["Si", 0.7627, 0.4943, 0.0029], ["O", 0.3812, 0.3985, 0.871], ["Ga", 0.4175, 0.2106, 0.7638], ["O", 0.9053, 0.0142, 0.6893], ["Ga", 0.1952, 0.4599, 0.4827], ["Al", 0.3351, 0.5306, 0.8414], ["O", 0.2884, 0.4529, 0.5985], ["N", 0.8221, 0.697, 0.7416], ["Ga", 0.6848, 0.919, 0.8736], ["Ga", 0.8754, 0.4196, 0.9199], ["N", 0.1841, 0.7162, 0.7881], ["Ga", 0.4159, 0.9731, 0.5054], ["O", 0.1819, 0.555, 0.8579], ["Ga", 0.9446, 0.3666, 0.5031], ["Ga", 0.072, 0.871, 0.5714], ["Al", 0.6285, 0.6539, 0.9334], ["O", 0.9948, 0.4646, 0.8136], ["Ga", 0.6498, 0.6899, 0.7293], ["O", 0.535, 0.644, 0.7687], ["O", 0.7246, 0.247, 0.8076], ["O", 0.1101, 0.5514, 0.4452], ["Ga", 0.0659, 0.6276, 0.818], ["Ga", 0.1385, 0.8778, 0.4834], ["O", 0.5767, 0.2742, 0.6739], ["Ga", 0.6595, 0.314, 0.6271], ["N", 0.2946, 0.9055, 0.8686], ["O", 0.1479, 0.2848, 0.84], ["O", 0.0036, 0.9293, 0.91], ["Ga", 0.2981, 0.7043, 0.525], ["Al", 0.0384, 0.3901, 0.8583], ["N", 0.8564, 0.3942, 0.9756], ["Ga", 0.8937, 0.0897, 0.7423], ["Al", 0.451, 0.9105, 0.7385], ["O", 0.8133, 0.7855, 0.6605], ["O", 0.3997, 0.889, 0.4207], ["N", 0.269, 0.4875, 0.9503], ["N", 0.4177, 0.3544, 0.4288], ["O", 0.9069, 0.3052, 0.877], ["Ga", 0.6887, 0.2607, 0.5194], ["Ga", 0.3013, 0.245, 0.8608], ["Ga", 0.2994, 0.159, 0.9271], ["Ga", 0.9171, 0.0695, 0.9273], ["O", 0.8545, 0.5892, 0.4993], ["O", 0.5957, 0.7263, 0.623], ["Ga", 0.1702, 0.9098, 0.9104], ["O", 0.465, 0.0565, 0.5521], ["Ga", 0.6033, 0.1137, 0.6941], ["O", 0.9965, 0.204, 0.5221], ["O", 0.5469, 0.512, 0.9188], ["Ga", 0.2254, 0.4363, 0.6504], ["O", 0.9244, 0.9039, 0.5327], ["Ga", 0.8406, 0.7917, 0.7918], ["Ga", 0.6431, 0.8543, 0.6596], ["Ga", 0.1798, 0.7856, 0.7379], ["O", 0.029, 0.4778, 0.9053], ["Ga", 0.1572, 0.3852, 0.5702], ["N", 0.1277, 0.7611, 0.5284], ["Ga", 0.81, 0.8399, 0.5681], ["N", 0.9361, 0.7224, 0.8339], ["Ga", 0.8926, 0.8445, 0.7093], ["Ga", 0.4315, 0.2248, 0.5542], ["N", 0.4089, 0.6824, 0.8508], ["O", 0.2398, 0.7652, 0.4579], ["O", 0.8196, 0.4, 0.7435], ["O", 0.4761, 0.0775, 0.7313], ["O", 0.7997, 0.3803, 0.5342], ["Ga", 0.6273, 0.4359, 0.8761], ["O", 0.3567, 0.87, 0.9998], ["N", 0.0015, 0.1937, 0.7709], ["O", 0.2571, 0.2498, 0.5525], ["O", 0.661, 0.2778, 0.8923], ["O", 0.7032, 0.2522, 0.4609], ["O", 0.208, 0.2969, 0.4624], ["O", 0.5948, 0.5062, 0.8292], ["Ga", 0.4946, 0.4164, 0.6942], ["Ga", 0.4355, 0.5393, 0.5903], ["O", 0.4359, 0.8096, 0.5166], ["Ga", 0.3804, 0.769, 0.9017], ["Ga", 0.163, 0.1891, 0.7906], ["O", 0.1286, 0.6154, 0.9987], ["O", 0.5123, 0.4677, 0.6329], ["Ga", 0.6466, 0.576, 0.6432], ["N", 0.585, 0.5203, 0.4561], ["Ga", 0.9082, 0.3978, 0.6378], ["N", 0.3205, 0.4595, 0.6943], ["O", 0.4392, 0.8833, 0.796], ["N", 0.8344, 0.9722, 0.9661], ["O", 0.964, 0.7112, 0.9588], ["Ga", 0.5747, 0.1472, 0.9184], ["N", 0.231, 0.0241, 0.9511], ["Ga", 0.6208, 0.0528, 0.5837], ["N", 0.6556, 0.0274, 0.6448], ["Ga", 0.7516, 0.5326, 0.5617], ["O", 0.3029, 0.8775, 0.7223], ["N", 0.5352, 0.3409, 0.7502], ["O", 0.2565, 0.2697, 0.7509], ["O", 0.6987, 0.6023, 0.9772], ["O", 0.0803, 0.3771, 0.6231], ["Ga", 0.8711, 0.8307, 0.9375], ["N", 0.4403, 0.2537, 0.9488], ["N", 0.5483, 0.0255, 0.8786], ["N", 0.5867, 0.8432, 0.7126], ["O", 0.7696, 0.5279, 0.892], ["Ga", 0.1622, 0.579, 0.9161], ["N", 0.5772, 0.5735, 0.5505], ["O", 0.6161, 0.5497, 0.6971], ["O", 0.6016, 0.1364, 0.4085], ["O", 0.5667, 0.2273, 0.5906], ["O", 0.0642, 0.7897, 0.6182], ["Ga", 0.7261, 0.6065, 0.466], ["O", 0.6464, 0.8829, 0.5641], ["Ga", 0.5419, 0.7346, 0.8163], ["O", 0.8609, 0.9896, 0.6001], ["O", 0.7427, 0.1205, 0.5451], ["N", 0.5172, 0.3068, 0.5125], ["Ga", 0.5344, 0.7507, 0.5637], ["O", 0.0537, 0.9936, 0.4552], ["O", 0.8829, 0.8768, 0.4175], ["Ga", 0.5142, 0.4796, 0.7823], ["Ga", 0.416, 0.0105, 0.842], ["Ga", 0.5158, 0.2358, 0.4579], ["Al", 0.7052, 0.293, 0.7579], ["Ga", 0.9487, 0.5925, 0.7198], ["Ga", 0.2409, 0.4394, 0.7439], ["Ga", 0.5031, 0.4868, 0.5045], ["O", 0.9471, 0.5512, 0.6642], ["Ga", 0.1567, 0.1314, 0.5272], ["Ga", 0.9926, 0.6377, 0.5306], ["N", 0.6955, 0.8021, 0.8277], ["N", 0.7345, 0.7757, 0.908], ["Ga", 0.8003, 0.6826, 0.8636], ["O", 0.3714, 0.6923, 0.5785], ["N", 0.6208, 0.1193, 0.9746], ["O", 0.2468, 0.0056, 0.5035], ["N", 0.3414, 0.1459, 0.8131], ["O", 0.3318, 0.5394, 0.5067], ["O", 0.8939, 0.9281, 0.7613], ["Ga", 0.964, 0.3634, 0.768], ["O", 0.0424, 0.7471, 0.7088], ["N", 0.7544, 0.4601, 0.6164], ["O", 0.734, 0.1534, 0.7301], ["N", 0.4905, 0.7469, 0.945], ["O", 0.3385, 0.4814, 0.7904], ["Ga", 0.2909, 0.7948, 0.8228], ["O", 0.4815, 0.0611, 0.462], ["O", 0.0881, 0.0407, 0.5693], ["O", 0.2127, 0.7407, 0.9209], ["O", 0.0702, 0.4749, 0.7374], ["Ga", 0.9128, 0.071, 0.5508], ["Al", 0.8289, 0.0685, 0.6455], ["Ga", 0.7796, 0.209, 0.8557], ["N", 0.0741, 0.4667, 0.5279], ["Ga", 0.408, 0.4177, 0.9286], ["O", 0.8066, 0.0608, 0.8819], ["O", 0.7034, 0.7622, 0.4507], ["N", 0.8677, 0.6697, 0.575], ["Ga", 0.9325, 0.6954, 0.6302], ["O", 0.8317, 0.2363, 0.6393], ["O", 0.9908, 0.203, 0.9519], ["O", 0.9304, 0.386, 0.4478]]}, "structure_after_r2scan": {"lattice_angstrom": [[10.88, 0.0, 0.0], [0.0, 10.88, 0.0], [0.0, 0.0, 33.167]], "sites_fractional": [["Si", 0.9944, 0.9704, 0.41], ["Si", 0.2744, 0.2906, 0.416], ["Si", 0.005, 0.4812, 0.4175], ["Si", 0.2943, 0.785, 0.4113], ["Si", 0.4927, 0.0096, 0.4095], ["Si", 0.7234, 0.2215, 0.4104], ["Si", 0.5098, 0.475, 0.412], ["Si", 0.7653, 0.7869, 0.407], ["Si", 0.1304, 0.3802, 0.3699], ["Si", 0.3602, 0.1318, 0.371], ["Si", 0.1367, 0.8691, 0.3686], ["Si", 0.3863, 0.6217, 0.3744], ["Si", 0.6371, 0.3736, 0.3666], ["Si", 0.8857, 0.1255, 0.3739], ["Si", 0.6233, 0.8868, 0.3667], ["Si", 0.877, 0.6196, 0.3751], ["Si", 0.0038, 0.2515, 0.33], ["Si", 0.2488, 0.0027, 0.3279], ["Si", 0.0014, 0.7448, 0.3304], ["Si", 0.2552, 0.5068, 0.3298], ["Si", 0.4972, 0.2501, 0.3292], ["Si", 0.7565, 0.0073, 0.3286], ["Si", 0.5019, 0.7492, 0.3293], ["Si", 0.7573, 0.5043, 0.3285], ["Si", 0.125, 0.125, 0.287], ["Si", 0.375, 0.375, 0.287], ["Si", 0.125, 0.625, 0.287], ["Si", 0.375, 0.875, 0.287], ["Si", 0.625, 0.125, 0.287], ["Si", 0.875, 0.375, 0.287], ["Si", 0.625, 0.625, 0.287], ["Si", 0.875, 0.875, 0.287], ["Si", 0.0, 0.0, 0.246], ["Si", 0.25, 0.25, 0.246], ["Si", 0.0, 0.5, 0.246], ["Si", 0.25, 0.75, 0.246], ["Si", 0.5, 0.0, 0.246], ["Si", 0.75, 0.25, 0.246], ["Si", 0.5, 0.5, 0.246], ["Si", 0.75, 0.75, 0.246], ["Si", 0.125, 0.375, 0.205], ["Si", 0.375, 0.125, 0.205], ["Si", 0.125, 0.875, 0.205], ["Si", 0.375, 0.625, 0.205], ["Si", 0.625, 0.375, 0.205], ["Si", 0.875, 0.125, 0.205], ["Si", 0.625, 0.875, 0.205], ["Si", 0.875, 0.625, 0.205], ["Si", 0.0, 0.25, 0.164], ["Si", 0.25, 0.0, 0.164], ["Si", 0.0, 0.75, 0.164], ["Si", 0.25, 0.5, 0.164], ["Si", 0.5, 0.25, 0.164], ["Si", 0.75, 0.0, 0.164], ["Si", 0.5, 0.75, 0.164], ["Si", 0.75, 0.5, 0.164], ["Si", 0.125, 0.125, 0.123], ["Si", 0.375, 0.375, 0.123], ["Si", 0.125, 0.625, 0.123], ["Si", 0.375, 0.875, 0.123], ["Si", 0.625, 0.125, 0.123], ["Si", 0.875, 0.375, 0.123], ["Si", 0.625, 0.625, 0.123], ["Si", 0.875, 0.875, 0.123], ["Si", 0.9928, 0.0057, 0.0803], ["Si", 0.2475, 0.2496, 0.0802], ["Si", 0.0076, 0.4908, 0.0829], ["Si", 0.2473, 0.7525, 0.0805], ["Si", 0.5013, 0.9973, 0.0807], ["Si", 0.742, 0.2564, 0.0824], ["Si", 0.5001, 0.4993, 0.081], ["Si", 0.7474, 0.7521, 0.0813], ["Si", 0.1188, 0.3639, 0.0361], ["Si", 0.3728, 0.1231, 0.0403], ["Si", 0.1126, 0.8769, 0.0389], ["Si", 0.3785, 0.6242, 0.04], ["Si", 0.617, 0.3719, 0.0378], ["Si", 0.8616, 0.1349, 0.041], ["Si", 0.6234, 0.8726, 0.0369], ["Si", 0.8758, 0.6159, 0.047], ["Si", 0.9538, 0.2729, 0.9933], ["Si", 0.2597, 0.9833, 0.9996], ["Si", 0.0163, 0.7102, 0.004], ["Si", 0.2373, 0.5118, 1.0], ["Si", 0.5139, 0.2191, 0.9956], ["Si", 0.7285, 0.0246, 0.9974], ["Si", 0.4682, 0.7732, 0.9945], ["Si", 0.7638, 0.4924, 0.003], ["O", 0.3796, 0.3986, 0.8708], ["Ga", 0.4191, 0.2114, 0.7641], ["O", 0.9046, 0.0135, 0.6886], ["Ga", 0.1938, 0.4595, 0.482], ["Al", 0.3325, 0.5302, 0.8419], ["O", 0.2874, 0.4516, 0.5982], ["N", 0.8207, 0.6982, 0.7407], ["Ga", 0.6856, 0.9193, 0.8737], ["Ga", 0.8771, 0.4192, 0.9206], ["N", 0.183, 0.7169, 0.7876], ["Ga", 0.4146, 0.9718, 0.5044], ["O", 0.1799, 0.555, 0.8579], ["Ga", 0.9441, 0.3656, 0.5022], ["Ga", 0.0709, 0.8698, 0.5701], ["Al", 0.6286, 0.6554, 0.9338], ["O", 0.9964, 0.4637, 0.8132], ["Ga", 0.6478, 0.6892, 0.7295], ["O", 0.5345, 0.6434, 0.7686], ["O", 0.7363, 0.2463, 0.8057], ["O", 0.1089, 0.5512, 0.4448], ["Ga", 0.0664, 0.6284, 0.8183], ["Ga", 0.1378, 0.8757, 0.4825], ["O", 0.5733, 0.2733, 0.6732], ["Ga", 0.655, 0.3147, 0.6265], ["N", 0.2942, 0.9048, 0.868], ["O", 0.148, 0.2843, 0.8399], ["O", 0.0039, 0.9301, 0.9086], ["Ga", 0.2975, 0.7033, 0.5242], ["Al", 0.0395, 0.3916, 0.8587], ["N", 0.8572, 0.3911, 0.976], ["Ga", 0.8944, 0.0897, 0.7419], ["Al", 0.449, 0.9112, 0.7388], ["O", 0.8132, 0.7869, 0.6593], ["O", 0.4007, 0.8876, 0.4197], ["N", 0.2703, 0.4869, 0.9503], ["N", 0.4176, 0.3523, 0.4271], ["O", 0.9082, 0.3053, 0.877], ["Ga", 0.6875, 0.2602, 0.5183], ["Ga", 0.3013, 0.2442, 0.8611], ["Ga", 0.3019, 0.1585, 0.9278], ["Ga", 0.918, 0.0702, 0.9266], ["O", 0.8591, 0.5903, 0.4971], ["O", 0.5962, 0.7249, 0.622], ["Ga", 0.1704, 0.9099, 0.9102], ["O", 0.4653, 0.0554, 0.5506], ["Ga", 0.6029, 0.1142, 0.6939], ["O", 0.995, 0.2024, 0.5205], ["O", 0.5467, 0.5144, 0.9177], ["Ga", 0.2243, 0.4337, 0.6504], ["O", 0.9217, 0.9017, 0.5324], ["Ga", 0.8394, 0.7919, 0.7918], ["Ga", 0.6424, 0.8535, 0.6593], ["Ga", 0.1775, 0.786, 0.7376], ["O", 0.0301, 0.4771, 0.9059], ["Ga", 0.1564, 0.3843, 0.5699], ["N", 0.1274, 0.7594, 0.5275], ["Ga", 0.8093, 0.8381, 0.5686], ["N", 0.9356, 0.7221, 0.8333], ["Ga", 0.8928, 0.8434, 0.7091], ["Ga", 0.4308, 0.223, 0.5534], ["N", 0.4086, 0.6815, 0.8502], ["O", 0.2392, 0.7646, 0.4568], ["O", 0.8234, 0.4023, 0.7416], ["O", 0.4767, 0.0775, 0.7312], ["O", 0.7977, 0.3816, 0.5323], ["Ga", 0.6302, 0.4375, 0.8763], ["O", 0.3589, 0.8722, 0.9992], ["N", 0.0058, 0.1942, 0.7684], ["O", 0.256, 0.2481, 0.5518], ["O", 0.6589, 0.2768, 0.8906], ["O", 0.7007, 0.2484, 0.46], ["O", 0.2091, 0.2968, 0.462], ["O", 0.6008, 0.5023, 0.8284], ["Ga", 0.4938, 0.4152, 0.6948], ["Ga", 0.4346, 0.5384, 0.59], ["O", 0.4349, 0.8088, 0.5157], ["Ga", 0.3804, 0.7684, 0.9018], ["Ga", 0.1652, 0.1908, 0.7903], ["O", 0.1296, 0.6159, 0.9972], ["O", 0.5127, 0.4657, 0.6318], ["Ga", 0.6456, 0.5748, 0.643], ["N", 0.5869, 0.5164, 0.4554], ["Ga", 0.9053, 0.3962, 0.638], ["N", 0.3202, 0.4603, 0.6937], ["O", 0.4381, 0.8829, 0.7953], ["N", 0.8336, 0.9738, 0.9649], ["O", 0.9662, 0.7137, 0.9581], ["Ga", 0.5759, 0.1468, 0.9186], ["N", 0.2316, 0.0236, 0.9508], ["Ga", 0.6205, 0.0519, 0.5834], ["N", 0.6537, 0.0265, 0.6442], ["Ga", 0.7499, 0.531, 0.5617], ["O", 0.3002, 0.88, 0.7223], ["N", 0.5369, 0.3419, 0.7502], ["O", 0.2589, 0.2713, 0.7504], ["O", 0.7022, 0.5985, 0.976], ["O", 0.0788, 0.3771, 0.6228], ["Ga", 0.8717, 0.8319, 0.937], ["N", 0.4426, 0.2539, 0.9483], ["N", 0.5488, 0.0256, 0.8785], ["N", 0.5828, 0.8411, 0.7117], ["O", 0.7735, 0.5263, 0.8912], ["Ga", 0.1611, 0.5799, 0.9174], ["N", 0.5758, 0.5721, 0.5497], ["O", 0.6155, 0.5488, 0.6965], ["O", 0.6023, 0.1307, 0.4069], ["O", 0.5643, 0.2249, 0.5901], ["O", 0.0617, 0.787, 0.6165], ["Ga", 0.727, 0.6047, 0.4654], ["O", 0.6458, 0.8813, 0.5633], ["Ga", 0.5423, 0.7349, 0.8164], ["O", 0.8584, 0.9907, 0.5994], ["O", 0.741, 0.1197, 0.5439], ["N", 0.5162, 0.3063, 0.5118], ["Ga", 0.5341, 0.749, 0.5629], ["O", 0.051, 0.9905, 0.4549], ["O", 0.8812, 0.8753, 0.4166], ["Ga", 0.5132, 0.4795, 0.7831], ["Ga", 0.415, 0.0108, 0.8427], ["Ga", 0.5136, 0.2351, 0.4574], ["Al", 0.7083, 0.2956, 0.7572], ["Ga", 0.9449, 0.5892, 0.7202], ["Ga", 0.2406, 0.4412, 0.7439], ["Ga", 0.5028, 0.486, 0.5036], ["O", 0.9433, 0.5492, 0.664], ["Ga", 0.1555, 0.1305, 0.5262], ["Ga", 0.9919, 0.6359, 0.5302], ["N", 0.6955, 0.8027, 0.8273], ["N", 0.7343, 0.7757, 0.9077], ["Ga", 0.8006, 0.6825, 0.8638], ["O", 0.371, 0.6904, 0.5775], ["N", 0.6215, 0.12, 0.975], ["O", 0.2457, 0.0043, 0.5026], ["N", 0.3421, 0.1464, 0.8129], ["O", 0.3315, 0.5389, 0.5052], ["O", 0.8924, 0.9283, 0.7607], ["Ga", 0.9649, 0.363, 0.7682], ["O", 0.0412, 0.7451, 0.708], ["N", 0.7531, 0.4583, 0.6157], ["O", 0.7358, 0.1566, 0.7285], ["N", 0.4908, 0.7476, 0.9449], ["O", 0.3378, 0.4823, 0.7905], ["Ga", 0.2921, 0.7942, 0.8223], ["O", 0.4789, 0.0612, 0.461], ["O", 0.0868, 0.039, 0.5678], ["O", 0.213, 0.7412, 0.9204], ["O", 0.0705, 0.4756, 0.737], ["Ga", 0.9105, 0.0696, 0.5497], ["Al", 0.8276, 0.0683, 0.6452], ["Ga", 0.7809, 0.2101, 0.8555], ["N", 0.0735, 0.4646, 0.5273], ["Ga", 0.4094, 0.4185, 0.9285], ["O", 0.807, 0.0607, 0.8808], ["O", 0.7017, 0.7604, 0.4502], ["N", 0.8661, 0.6672, 0.5745], ["Ga", 0.9313, 0.6933, 0.6303], ["O", 0.8289, 0.2358, 0.6386], ["O", 0.9934, 0.2018, 0.9516], ["O", 0.9299, 0.3842, 0.4468]]}, "definitions": "The barrier for holes is the channel's valence edge less the insulator's, and that for electrons is the insulator's conduction edge less the channel's. By our own rule, the glass's valence edge passes over one filled level for every 20 anions, which in oxides usually puts it 0.2 to 0.7 eV under the highest, and with nitrogen can put it further. Its conduction edge passes over up to as many empty levels that are spread over fewer than ten atoms.", "notes_on_the_results": {"why_null": "Most of this design's stacks have no gap, so charge can cross their interfaces and pin the line-up. The mean barriers are left null, as are those of each stack with no gap."}, "run_times": ["r²SCAN and HSE06 on the channel's crystal in our DFT code (8 atoms): 26 s on 16 vCPUs (Intel Xeon).", "melt, quench and vibrations of the glass with PET-MAD, 6 runs (129 atoms): 1,239 to 4,733 s each on 4 vCPUs (AMD EPYC, Intel Xeon).", "r²SCAN relaxation of the glass in our DFT code, 6 runs (129 atoms): 116 to 1,002 s each on 16 vCPUs (AMD EPYC, Intel Xeon).", "levels of the glass in our DFT code, once with HSE06 and twice with dielectric-dependent PBE0, 6 runs (129 atoms): 725 to 1,958 s each on 16 vCPUs (AMD EPYC, Intel Xeon).", "melt and quench of the insulator on the channel with PET-MAD, 10 runs (247 atoms): 1,056 to 2,145 s each on 16 vCPUs (AMD EPYC).", "r²SCAN relaxation of the stack in our DFT code, 10 runs (247 atoms): 146 to 595 s each on 16 vCPUs (AMD EPYC, Intel Xeon)."]}